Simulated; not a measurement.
{"formula": "Na2NiV2O4F6·2H2O", "space_group": "P2_1/c", "property": "lattice thermal conductivity", "of": {"temperature_K": 600}, "method": {"name": "the phonons' Boltzmann equation with three-phonon, four-phonon and isotope scattering but none by spins, and wave-like tunnelling between branches, on forces from r²SCAN+U", "program": "The DFT code, phono3py 4.13 and FourPhonon 1.3, with our own scripts for the force constants", "known_error": "In our tests near 300 K, some in PBEsol, crystals that were too anharmonic for this method or had imaginary modes came out at 0.3 to 4 times the measured value."}, "notes": ["The crystal is taken as perfectly ordered, and any mixing of its elements on one kind of site, as in a solid solution, would usually lower the conductivity, and greatly if their masses differ widely.", "The forces are those of the ferromagnetic state that was calculated, at 0 K. Heat that the spins carry is left out, and so is their scattering of phonons. That scattering would lower the lattice's part, above all where the spins are disordered. In our test at 300 K, MnF₂, MnO and MnTe, and NiO and Fe₂O₃ with a U, came out at 0.7 to 1.4 times their measured conductivities, but Cr₂O₃ at 3.4 times.", "An element's sites are numbered in the order in which the structure lists them.", "Wavevectors q are in the reciprocal axes of the conventional cell.", "The remaining notes are on the crystal's structure and ground state.", "In our tests on oxides of divalent Mn or Ni, the gap in r²SCAN with a U was mostly too narrow, by up to 1.8 eV.", "r²SCAN+U can choose the wrong magnetic order, or give one to a crystal that really has none."], "caution": "Some of these results are doubtful; see the notes after them.", "values": {"conductivity_W_per_m_K": null}, "structure": {"cell": {"a": 8.148, "b": 5.217, "c": 10.263, "beta": 89.33}, "sites": [["Na", "4e", 0.4525, 0.0414, 0.8366], ["Ni", "2a", 0, 0, 0], ["V", "4e", 0.2875, 0.5314, 0.9905], ["O", "4e", 0.0447, 0.56, 0.6968], ["O", "4e", 0.1384, 0.1718, 0.5098], ["O", "4e", 0.2035, 0.6917, 0.449], ["H", "4e", -0.0072, 0.5944, 0.2579], ["H", "4e", 0.1616, 0.5687, 0.7153], ["F", "4e", 0.3216, 0.6238, 0.163], ["F", "4e", 0.3423, 0.0652, 0.3172], ["F", "4e", 0.4722, 0.2242, 0.5297]], "relaxed_in": "r²SCAN+U (U = 2.4 eV on Ni and 1 eV on V)", "starting_structure": "a calculated one from the Materials Project"}, "ground_state": {"method": "r²SCAN+U", "program": "dft", "energy_above_hull_meV_per_atom": 0, "magnetic_order": "ferromagnetic", "kind_of_order_is_decided_in_this_method": false}, "notes_on_the_results": {"notes": ["The conductivity isn't settled, since at 600 K the calculated widths of its phonons are on average 88.9% of their frequencies, counting none as over 100%, and we trust this perturbation theory only up to 8%. Without four-phonon scattering, whose calculated rates are unsure once they are so high, the mean width would be 11.3%. The fitted force constants give no imaginary phonon.", "The solution itself came to 1.34 W/(m K), as a mean over directions. That and the figures below may be far off, and count as no values. In our tests, crystals that were too anharmonic mostly came out at 0.4 to 0.9 times their measured conductivities, but CuI at 4 times. The force constants were fitted to the forces in 70 randomly displaced supercells, with Born charges found by perturbation theory with PBEsol+U, on the crystal as relaxed in that, with a U of 6.2 eV on Ni and 2.4 eV on V.", "By direction, the solution came to 1.66 W/(m K) along a, 1.54 along b and 0.82 along c.", "The heat capacity is 3.37 MJ/(m³ K). In displacements as large as classical thermal motion's, the cubic forces are 25% of the harmonic ones. The strongest bonds set that figure, which says little of a loosely held atom. Over all the modes, most of which carry little heat, the phonons' widths are on average 88.9% of their frequencies, and would be 11.3% without four-phonon scattering. Four-phonon collisions make 86% of the scattering of those that carry the heat.", "Half of the heat is carried by phonons below 68 cm⁻¹, and nine tenths below 929, in a spectrum that reaches 3628 and whose widest gap runs from 1640 to 3479. Half is carried by free paths of over 0.15 nm, in modes that hold 1.0% of the heat capacity. Half is carried by phonons that are faster than 2.4 km/s, and half by those that live longer than 0.09 ps. These medians follow whichever modes still carry the heat, so more scattering can raise them. Those figures are of the mean over directions. In the worst one, half of the heat is carried by modes that hold 0.18% of the heat capacity, and the carriers' velocities have a median component that way of 2.0 km/s, and their lifetimes a median of 0.11 ps. In the best, those are 0.97%, 1.2 km/s and 0.07 ps.", "By frequency, in steps of 100 cm⁻¹ from zero, the shares of the heat are 57, 11, 6, 2, 2, 1, 0, 0, 3 and 16%, with 1% above 1000. By branch, counted from the lowest at each wavevector, the first 6 carry 25, 22, 3, 2, 2 and 1%, and the other 120 together 46%.", "These are the 8 modes with the largest shares of the heat on this mesh of 105 wavevectors, each with its number of equivalent wavevectors, its frequency, speed and lifetime, and their joint share: branch 1 at q = (0, 1/7, 0), ×2, 28 cm⁻¹, 3.0 km/s, 0.94 ps, 9.2%; branch 2 at q = (0, 0, 1/3), ×2, 34 cm⁻¹, 3.0 km/s, 0.49 ps, 6.6%; branch 1 at q = (1/5, 1/7, 0), ×4, 35 cm⁻¹, 3.0 km/s, 0.39 ps, 6.3%; branch 2 at q = (0, 1/7, 0), ×2, 30 cm⁻¹, 3.2 km/s, 0.30 ps, 3.4%; branch 2 at q = (1/5, 0, 0), ×2, 24 cm⁻¹, 2.8 km/s, 0.38 ps, 2.8%; branch 2 at q = (1/5, 0, 1/3), ×2, 41 cm⁻¹, 2.7 km/s, 0.25 ps, 2.1%; branch 1 at q = (1/5, 0, 0), ×2, 20 cm⁻¹, 2.5 km/s, 0.32 ps, 1.9%; branch 1 at q = (0, 1/7, 1/3), ×4, 36 cm⁻¹, 2.4 km/s, 0.12 ps, 1.5%. The modes nearest Γ also stand for the longer waves that the mesh misses, so their shares, and those of the lowest frequencies, depend on the mesh. The four-phonon rates are sampled at random, so the lifetime and share of a mode that is scattered mostly that way can be far off.", "It would be 24% higher without four-phonon scattering, the same with one isotope of each element, and the same by relaxation times, which treat every collision as resisting the flow. Tunnelling between modes gives 98% of it, or 1.3 W/(m K), which is left out of the shares of the heat above. In grains of 100 nm, whose walls scatter every phonon, it is 1.34 W/(m K), or 100% as much. That includes 1.3 W/(m K) of tunnelling, which was calculated again with the walls' scattering added to the modes' widths. Of the heat in those grains, tunnelling aside, half is carried below 70 cm⁻¹ and nine tenths below 929, and the lowest three branches carry 49%. With tunnelling, the conductivity within such a grain is 1.66 W/(m K) along a, 1.54 along b and 0.82 along c. Tunnelling isn't calculated again for the mean values without four-phonon scattering and with one isotope of each element, but is held at 1.3 W/(m K).", "By the fitted force constants, the lowest optical mode at Γ is 55 cm⁻¹, moving the atoms mostly along a, with 32% of its kinetic energy on F (13% on F1 and 10% on F3), 28% on V, 20% on O and 17% on Ni; and the lowest mode of the waves that double the cell, at q = (0, 0, 1/2), is 36 cm⁻¹, moving the atoms mostly along a, with 28% of its kinetic energy on F (10% on F1), 25% on V, 21% on O and 15% on Ni. Under 40 cm⁻¹ the fit can be off by tens of cm⁻¹, and can hide a weak instability. A mode can be low because its atoms are heavy, so these shares needn't show which atom is held most loosely.", "At 600 K its phonons are strongly damped. Heat then also shifts their frequencies, which is left out, and can change the value by a third or more. The widths and the four-phonon share may be too high, and the conductivity too low, since the crystal has stiff bonds, with phonons up to 3628 cm⁻¹, and where such bonds swing, as in a molecular ion, this method can overstate four-phonon scattering. Hydrogen's zero-point motion is large, and its effect on the force constants is left out. In our test, r²SCAN gave LiH 1.5 times its measured conductivity, and NaH 3 times a pressed pellet's.", "A separate calculation of its harmonic spectrum, by frozen waves, found no imaginary mode at its own wavevectors.", "The remaining notes are on the crystal's structure and ground state.", "The magnetic order is undecided, since the lowest states are too close to rank with confidence."]}, "run_times": {"this_property": ["Drawing of randomly displaced supercells: 6 s on 4 vCPUs (Intel Xeon).", "r²SCAN+U single point, 74 runs (spin-polarised): from 18 s (210 atoms, 1 k-point) to 3.8 min (210 atoms, 6 k-points) on 16 vCPUs, summing to 1.8 h.", "PBEsol+U single point, 2 runs (42 atoms, spin-polarised): 16 s (24 k-points) and 35 s (96 k-points) on 16 vCPUs (Intel Xeon).", "PBEsol+U relaxation (42 atoms, 24 k-points, spin-polarised, 8 steps): 44 s on 16 vCPUs (Intel Xeon).", "PBEsol+U single point with band energies, 3 runs (42 atoms, 96 k-points, spin-polarised): from 42 s (bands at 10 k-points) to 79 s (bands at 73 k-points) on 16 vCPUs (Intel Xeon), summing to 2.8 min.", "PBEsol+U DFPT permittivity and Born charges with their ground state (42 atoms, 40 k-points, further k-points of its own for the field's response, spin-polarised): 2.6 min on 16 vCPUs (Intel Xeon).", "phono3py and FourPhonon, phonon Boltzmann transport with three-phonon scattering and randomly sampled four-phonon processes, after a fit of force constants to given forces (42 atoms, 105 three-phonon q-points): 13 min on 16 vCPUs (AMD EPYC).", "Together these used 35 vCPU-hours."]}}